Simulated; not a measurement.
{"formula": "La2Co", "space_group": "R-3m", "property": "Bader charges", "method": {"name": "r²SCAN, with Bader's analysis of the density", "program": "our DFT code", "known_error": "In our tests on over 100 crystals, our DFT code's and VASP's mean charges of an element differed by 0.01 e in the median, and by about 0.3 e at most, in perchlorates, where our DFT code's match a calculation with all the electrons."}, "notes": ["A Bader charge is not an oxidation state: in a salt it's usually smaller, and in an alloy it also counts how the atoms share the space.", "Our own script averages the atoms' charges, and gives any maximum of the density on a bond between two like atoms of a non-metal or metalloid to those atoms.", "Electrons between the atoms, as in an electride, count as an atom's unless the density has a maximum there.", "The remaining notes are on the crystal's structure and ground state.", "r²SCAN puts the magnetic metals Cr, Fe and Co too low in energy beside many of their compounds, so one that has been made can seem unstable, most of all where that element is among its competing phases."], "structure": {"cell": {"a": 4.109, "c": 18.12}, "sites": [["La", "6c", 0, 0, 0.2543], ["Co", "3a", 0, 0, 0]], "relaxed_in": "r²SCAN", "starting_structure": "a calculated one from the Alexandria database"}, "values": {"mean_charges_e": {"La": 0.77, "Co": -1.53}, "mean_basin_volumes_Å3": {"La": 31.6, "Co": 25.1}}, "ground_state": {"method": "r²SCAN", "program": "our DFT code", "energy_above_hull_meV_per_atom": 95, "magnetic_order": "none"}, "notes_on_the_results": {"notes": ["The remaining notes are on the crystal's structure and ground state.", "Another structure of this formula, one from Alexandria in space group Pnma, lies 65 meV per atom below the crystal."]}, "run_times": {"this_property": ["Our DFT code, r²SCAN single point with Bader charges (3 atoms, 2,560 k-points): 34 s on 4 vCPUs (Intel Xeon)."]}}